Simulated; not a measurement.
{"formula": "Sr2Pd3In6", "space_group": "P-62m", "property": "Bader charges", "method": {"name": "r²SCAN, with Bader's analysis of the density", "program": "our DFT code", "known_error": "In our tests on over 100 crystals, our DFT code's and VASP's mean charges of an element differed by 0.01 e in the median, and by about 0.3 e at most, in perchlorates, where our DFT code's match a calculation with all the electrons."}, "notes": ["Sites are numbered by element in the order of the structure's list, and are given only where an element's atoms differ by 0.05 e or more.", "A Bader charge is not an oxidation state: in a salt it's usually smaller, and in an alloy it also counts how the atoms share the space.", "Our own script averages the atoms' charges, and gives any maximum of the density on a bond between two like atoms of a non-metal or metalloid to those atoms.", "Electrons between the atoms, as in an electride, count as an atom's unless the density has a maximum there."], "values": {"mean_charges_e": {"Sr": 1.42, "Pd": -1.01, "In": 0.03}, "charges_of_unlike_sites_e": {"In1": -0.07, "In2": 0.13}, "mean_basin_volumes_Å3": {"Sr": 20.4, "Pd": 26.9, "In": 25.4}}, "structure": {"cell": {"a": 8.272, "c": 4.626}, "sites": [["Sr", "2c", "1/3", "2/3", 0], ["Pd", "3g", 0.3705, 0, 0.5], ["In", "3f", 0.2064, 0, 0], ["In", "3g", 0.6965, 0, 0.5]], "relaxed_in": "r²SCAN", "starting_structure": "a calculated one from the Alexandria database"}, "ground_state": {"method": "r²SCAN", "program": "our DFT code", "energy_above_hull_meV_per_atom": 61, "magnetic_order": "none"}, "run_times": {"this_property": ["Our DFT code, r²SCAN single point with Bader charges (11 atoms, 396 k-points): 47 s on 4 vCPUs (AMD EPYC)."]}}